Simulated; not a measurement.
{"formula": "C18H30CoN8O10", "space_group": "P-1", "property": "band gap and magnetic moments under pressure", "method": {"name": "r²SCAN+rVV10, from cells of slightly less and more volume with the shape and atoms relaxed, at 0 K", "program": "dft", "known_error": "In our tests of r²SCAN on nine mostly stiff crystals without moments, the gap's dE/d ln V was on average 1.0 eV from the measured one and its dE/dP 7 meV per GPa, though a soft crystal's error per GPa can be many times that, and those tests say nothing of a magnet's slopes."}, "notes": ["Its molecules, chains or layers are only weakly bound to one another, so the modulus, and any slope per GPa, is rough.", "The remaining notes are on the crystal's structure and ground state.", "Without a U, the gap in r²SCAN+rVV10 of a compound with moments on an open d shell can be several times too narrow.", "r²SCAN+rVV10 can choose the wrong magnetic order, or give one to a crystal that really has none."], "caution": "Some of these results are doubtful; see the notes after them.", "structure": {"cell": {"a": 7.74, "b": 8.722, "c": 9.939, "alpha": 66.25, "beta": 70.4, "gamma": 81.76}, "sites": [["Co", "1a", 0, 0, 0], ["C", "2i", 0.0661, 0.3901, 0.169], ["C", "2i", 0.1042, 0.5347, 0.7881], ["C", "2i", 0.1092, 0.3614, 0.8286], ["C", "2i", 0.2021, 0.6607, 0.0494], ["C", "2i", 0.2045, 0.968, 0.3927], ["C", "2i", 0.2209, 0.4891, 0.0888], ["C", "2i", 0.2547, 0.3963, 0.4473], ["C", "2i", 0.2696, 0.6344, 0.7097], ["C", "2i", 0.4044, 0.9663, 0.3037], ["O", "2i", 0.1222, 0.2973, 0.5215], ["O", "2i", 0.1345, 0.0168, 0.7737], ["O", "2i", 0.252, 0.0296, 0.0195], ["O", "2i", 0.4515, 0.8782, 0.2213], ["O", "2i", 0.4851, 0.9485, 0.6868], ["N", "2i", 0.0389, 0.7347, 0.0897], ["N", "2i", 0.2371, 0.5614, 0.4054], ["N", "2i", 0.4276, 0.3305, 0.4073], ["N", "2i", 0.4267, 0.5669, 0.6682], ["H", "2i", 0.0749, 0.2565, 0.1952], ["H", "2i", 0.1245, 0.1206, 0.6866], ["H", "2i", 0.1084, 0.6109, 0.4335], ["H", "2i", 0.1218, 0.0017, 0.3149], ["H", "2i", 0.1623, 0.8419, 0.476], ["H", "2i", 0.1754, 0.054, 0.4523], ["H", "2i", 0.2389, 0.299, 0.7964], ["H", "2i", 0.2686, 0.9891, 0.7482], ["H", "2i", 0.2541, 0.7678, 0.6883], ["H", "2i", 0.3038, 0.9536, 0.1007], ["H", "2i", 0.3185, 0.7438, 0.9818], ["H", "2i", 0.3545, 0.4341, 0.0527], ["H", "2i", 0.3464, 0.6381, 0.3408], ["H", "2i", 0.359, 0.0678, 0.9239], ["H", "2i", 0.44, 0.21, 0.4106]], "relaxed_in": "r²SCAN+rVV10", "starting_structure": "a measured one from the Crystallography Open Database"}, "values": {"gap_slope_with_pressure_meV_per_GPa": -34.8, "gap_slope_with_log_volume_eV": 0.61, "least_direct_gap_slope_with_log_volume_eV": 0.57, "log_moment_slope_with_log_volume": null, "hydrostatic_bulk_modulus_GPa": 17.5}, "ground_state": {"method": "r²SCAN+rVV10", "program": "dft", "energy_above_hull_meV_per_atom": 156, "band_gap_eV": 1.86, "magnetic_order": "ferromagnetic", "kind_of_order_is_decided_in_this_method": false}, "notes_on_the_results": {"notes": ["With 2% less and more volume (steps of 0.02 in ln V), and the shape and atoms relaxed, in the same magnetic order, the pressure changes by +0.37 and −0.33 GPa, which is a bulk modulus of 17.5 GPa. Each 1% of volume changes a by 0.42%, b by 0.21% and c by 0.56%, and the angles too.", "The r²SCAN+rVV10 gap changes by −13 meV when squeezed and by +12 meV when stretched, so dE/d ln V is 0.61 eV and dE/dP is −34.8 meV per GPa.", "The least direct gap changes by −12 meV when squeezed and by +11 meV when stretched, so its dE/d ln V is 0.57 eV and its dE/dP is −32.7 meV per GPa.", "The moments are too weak for a slope, at 0.047 μB per atom. From the squeezed cell to the stretched one, the integral of the spin density's size is 0.047, 0.047 and 0.047 μB per atom.", "A slope of under 1 eV in the volume is within the method's error, so even its sign is unsure.", "The remaining notes are on the crystal's structure and ground state.", "Its volume ends 5% smaller than in the measured structure from which it began. The calculation leaves out thermal and zero-point expansion.", "The magnetic order is undecided, since the lowest states are too close to rank with confidence. The spins lie 7.7 Å or more apart and hardly couple, so they would be paramagnetic at all but the lowest temperatures."]}, "run_times": {"this_property": ["r²SCAN+rVV10 relaxation in a fixed cell, 11 runs (67 atoms, 80 k-points, spin-polarised): from 1.7 min (1 step) to 8.0 min (10 steps) on 16 vCPUs, summing to 59 min.", "r²SCAN+rVV10 single point with band energies, 3 runs (67 atoms, 80 k-points, bands at 65 k-points, spin-polarised): 57 s to 2.1 min each on 16 vCPUs, summing to 5.0 min.", "Together these used 17 vCPU-hours."]}}